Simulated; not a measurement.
{"formula": "SeI2Cl6", "space_group": "C2/c", "property": "orbital make-up of the electronic states", "method": {"name": "r²SCAN+rVV10, with Löwdin's projections of the states", "program": "our DFT code", "known_error": "In our tests on 61 crystals, our DFT code and VASP agreed within 0.05 eV on a centre and 1 point on a share nine times in ten, but another choice of orbitals often changes a share by 10 to 60% of itself, and typically moves a centre by 0.1 eV, or by 0.3 for an early metal's d and 0.7 for a metal's p."}, "notes": ["Our DFT code projects the states on free atoms' orbitals, made orthogonal by Löwdin's method, and our own script averages over energy, so counts and shares are approximate.", "A shell's centre is the mean energy of the middle 80% of its filled states, over all its element's atoms, and its marks are the means around their 10% and 90% points. Its count includes its share of the bonds, so a formally empty shell has one too.", "Energies are from the valence-band top, and states are counted down to −17 eV. A shell may have gaps between its marks, so its centre is a mean and needn't be a level. Weight in a distant band can pull a mark far out, and the centre too.", "The shares of the highest filled and the lowest empty state are means over any states that are degenerate with them. Those within 0.3 eV can differ, since a flatter band nearby can outweigh that state.", "The rest of the states lies in shells that aren't named, such as most elements' outer s, or in no orbital, as between the atoms.", "These states are calculated without spin–orbit coupling, which would split I 5p and Se 4p.", "The remaining notes are on the crystal's structure and ground state.", "The gap of a halide in r²SCAN+rVV10 is typically 25 to 35% too narrow, by our tests.", "With spin–orbit coupling a gap in r²SCAN+rVV10 is usually too narrow, so it needn't be nearer the real one than the gap without."], "values": {"filled_shells": {"Se 4p": {"electrons_per_atom": 3.0, "centre_eV": null, "lower_mark_eV": null, "upper_mark_eV": -4.4}, "I 5p": {"electrons_per_atom": 4.7, "centre_eV": -1.73, "lower_mark_eV": -5.4, "upper_mark_eV": -0.4}, "Cl 3p": {"electrons_per_atom": 5.2, "centre_eV": -2.99, "lower_mark_eV": -5.9, "upper_mark_eV": -1.4}}, "shares_within_0.3_eV_of_the_valence_band_top_percent": {"I 5p": 75, "Cl 3p": 23, "Se 4p": 1, "the rest": 1}, "shares_within_0.3_eV_of_the_conduction_band_bottom_percent": {"Cl 3p": 40, "Se 4p": 30, "I 5p": 21, "the rest": 9}, "shares_of_the_highest_filled_state_percent": {"I 5p": 73, "Cl 3p": 26, "the rest": 1}, "shares_of_the_lowest_empty_state_percent": {"Cl 3p": 40, "Se 4p": 27, "I 5p": 23, "the rest": 10}}, "structure": {"cell": {"a": 14.322, "b": 11.234, "c": 7.798, "beta": 114.7}, "sites": [["Se", "4e", 0, 0.0886, 0.25], ["I", "8f", 0.1461, 0.4999, 0.0199], ["Cl", "8f", 0.0988, 0.2166, 0.1994], ["Cl", "8f", 0.1145, 0.0796, 0.58], ["Cl", "8f", 0.1449, 0.3518, 0.7771]], "relaxed_in": "r²SCAN+rVV10", "starting_structure": "a calculated one from the Alexandria database"}, "ground_state": {"method": "r²SCAN+rVV10", "program": "our DFT code", "energy_above_hull_meV_per_atom": 63, "magnetic_order": "none"}, "notes_on_the_results": {"notes": ["Part of Se 4p lies far down, among the s bands, which pull its lower mark down to −14.1 eV, and can pull its centre too, which comes out at −6.69 eV, so neither is given as a value."]}, "run_times": {"this_property": ["Our DFT code, r²SCAN+rVV10 single point with density of states (18 atoms, 36 k-points, 392-point k-mesh for the density of states): 1.7 min on 16 vCPUs (Intel Xeon)."]}}